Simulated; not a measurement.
{"formula": "BaAg2S2", "space_group": "I4_1/amd", "property": "band gap under pressure", "method": {"name": "r²SCAN+rVV10, from cells of slightly less and more volume with the shape and atoms relaxed, at 0 K", "program": "dft", "known_error": "In our tests of r²SCAN on nine mostly stiff crystals without moments, the gap's dE/d ln V was on average 1.0 eV from the measured one and its dE/dP 7 meV per GPa, though a soft crystal's error per GPa can be many times that."}, "notes": ["The remaining notes are on the crystal's structure and ground state.", "r²SCAN+rVV10 puts Cu's and Ag's filled d levels too high, so such a compound's gap is typically 0.6 to 1.1 eV too narrow, and can close."], "caution": "The crystal's structure or ground state is in some doubt; see the notes after the results.", "values": {"gap_slope_with_pressure_meV_per_GPa": -39.8, "gap_slope_with_log_volume_eV": 1.57, "least_direct_gap_slope_with_log_volume_eV": 1.32, "hydrostatic_bulk_modulus_GPa": 39.4}, "structure": {"origin_choice": 2, "cell": {"a": 6.336, "c": 13.011}, "sites": [["Ag", "8c", 0, 0, 0], ["Ba", "4b", 0, 0.25, 0.375], ["S", "8e", 0, 0.25, 0.1359]], "relaxed_in": "r²SCAN+rVV10", "starting_structure": "a guess, made by putting other elements into another crystal's structure, and relaxing or resizing it with learned potentials"}, "ground_state": {"method": "r²SCAN+rVV10", "program": "dft", "energy_above_hull_meV_per_atom": 15, "band_gap_eV": 2.38, "magnetic_order": "none"}, "notes_on_the_results": {"notes": ["With 2% less and more volume (steps of 0.02 in ln V), and the shape and atoms relaxed, the pressure changes by +0.82 and −0.76 GPa, which is a bulk modulus of 39.4 GPa. Each 1% of volume changes a by 0.44% and c by 0.13%.", "The r²SCAN+rVV10 gap changes by −30 meV when squeezed and by +32 meV when stretched, so dE/d ln V is 1.57 eV and dE/dP is −39.8 meV per GPa.", "The least direct gap changes by −26 meV when squeezed and by +27 meV when stretched, so its dE/d ln V is 1.32 eV and its dE/dP is −33.5 meV per GPa.", "The remaining notes are on the crystal's structure and ground state.", "The crystal lies 15 meV per atom above another structure of this formula, one from our own calculations in space group R-3."]}, "run_times": {"this_property": ["r²SCAN+rVV10 relaxation in a fixed cell, 5 runs (10 atoms, 147 k-points): from 5 s (1 step) to 10 s (3 steps) on 16 vCPUs (AMD EPYC), summing to 42 s.", "r²SCAN+rVV10 single point with band energies, 3 runs (10 atoms, 32 k-points, bands at 32 k-points): 13 to 17 s each on 4 vCPUs (AMD EPYC), summing to 47 s.", "Together these used 14 vCPU-minutes."]}}